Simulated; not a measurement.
{"formula": "TaCrSi4", "space_group": "C2/m", "property": "orbital make-up of the electronic states", "method": {"name": "r²SCAN, with Löwdin's projections of the states", "program": "our DFT code", "known_error": "In our tests on 61 crystals, our DFT code and VASP agreed within 0.05 eV on a centre and 1 point on a share nine times in ten, but another choice of orbitals often changes a share by 10 to 60% of itself, and typically moves a centre by 0.1 eV, or by 0.3 for an early metal's d and 0.7 for a metal's p."}, "notes": ["Our DFT code projects the states on free atoms' orbitals, made orthogonal by Löwdin's method, and our own script averages over energy, so counts and shares are approximate.", "A shell's centre is the mean energy of the middle 80% of its filled states, over all its element's atoms, and its marks are the means around their 10% and 90% points. Its count includes its share of the bonds, so a formally empty shell has one too.", "Energies are from the Fermi level, and states are counted down to −17 eV. A shell may have gaps between its marks, so its centre is a mean and needn't be a level. Weight in a distant band can pull a mark far out, and the centre too.", "Densities of states are of both spins, and are converged to about 5%, except beside narrow peaks and in dips. Those at the Fermi level are averaged over about 0.1 eV, so beside a steep edge they take in its tail.", "The rest of the states lies in shells that aren't named, such as most elements' outer s, or in no orbital, as between the atoms. Most metals' empty p shells aren't projected on, so their neighbours' counts and shares take in part of that weight.", "These states are calculated without spin–orbit coupling, which would split Ta 5d.", "The remaining notes are on the crystal's structure and ground state.", "r²SCAN puts the magnetic metals Cr, Fe and Co too low in energy beside many of their compounds, so one that has been made can seem unstable, most of all where that element is among its competing phases."], "values": {"filled_shells": {"Ta 5d": {"electrons_per_atom": 4.5, "centre_eV": -2.85, "lower_mark_eV": -7.8, "upper_mark_eV": -0.7}, "Cr 3d": {"electrons_per_atom": 5.5, "centre_eV": -2.03, "lower_mark_eV": -5.7, "upper_mark_eV": -0.7}, "Si 3p": {"electrons_per_atom": 2.7, "centre_eV": -4.54, "lower_mark_eV": -9.9, "upper_mark_eV": -1.4}}, "states_at_the_fermi_level_per_eV_per_atom": 0.31, "mean_states_per_eV_per_atom_in_ranges_from_the_fermi_level": {"−1.5 to 0 eV": 0.52, "−0.3 to 0 eV": 0.31, "0 to 0.3 eV": 0.32, "0 to 1.5 eV": 0.3}, "shares_at_the_fermi_level_percent": {"Cr 3d": 42, "Ta 5d": 34, "Si 3p": 19, "the rest": 5}, "states_at_the_fermi_level_per_eV_per_atom_of_its_element": {"Ta 5d": 0.63, "Cr 3d": 0.79, "Si 3p": 0.088}}, "structure": {"cell": {"a": 8.44, "b": 3.147, "c": 6.391, "beta": 111.92}, "sites": [["Ta", "2a", 0, 0, 0], ["Cr", "2c", 0, 0, 0.5], ["Si", "4i", 0.3367, 0, 0.1856], ["Si", "4i", 0.3359, 0, 0.6547]], "relaxed_in": "r²SCAN", "starting_structure": "a calculated one from the Alexandria database"}, "ground_state": {"method": "r²SCAN", "program": "our DFT code", "energy_above_hull_meV_per_atom": 102, "magnetic_order": "none"}, "notes_on_the_results": {"notes": ["Within 1.5 eV of the Fermi level the density of states, per eV and atom and averaged over about 0.1 eV, is highest (1.39) at the lower end of that range. Within 1.5 eV of the Fermi level it is lowest (0.14) at +0.50 eV."]}, "run_times": {"this_property": ["Our DFT code, r²SCAN single point with density of states (6 atoms, 864 k-points, 5,324-point k-mesh for the density of states): 26 s on 16 vCPUs (Intel Xeon)."]}}